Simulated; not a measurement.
{"series": "the step X–H → bare X + H in a nearby bond (X is the site's own atom), at the dangling bonds in a stack of Al₂O₃ on 4H-SiC(0001)", "what_changes": "the site", "about": "These values are gathered from the members' own records, and the series may have further members that aren't given here. A pair of members is compared in the methods that have both. The methods disagree on it if two put it in opposite orders, each by more than any stated margin, and it's otherwise too close to tell if one is within that margin. Signs are counted likewise. A percentage is null where the mean size is within the margin. Agreement between methods doesn't show that they're right.", "quantities": [{"quantity": "the barrier from the start, in eV", "methods_and_checks": ["Plane-wave PAW DFT, with waves that fade out about a cutoff of 510 eV and end at 561, the one k-point (¼, ¼, ¼) and 0.01 eV of Gaussian smearing. A learned potential proposed each route, and r²SCAN and HSE06 each relaxed its ends and its elastic band, unless a member's note says otherwise. The other hybrids are single points on HSE06's path, and the other functionals on r²SCAN's. Each member has its own lowest route, so the partner atoms can differ, as well as what the series changes. A route has a start and an end. Each is this route's own local minimum, with the reactants or the products side by side, and their lowest form can lie well under it. Against 10 measured activation energies of H₂'s reaction with dangling bonds and of the H's loss, with zero-point terms, HSE06 was 0.35 eV off on average (16% of their size). That missed our marks, but beat predicting no change between like cases. The others' mean misses were: HISS 0.36 eV (17%), r²SCAN 0.39 eV (18%). At the Si and Ge of a channel, its barriers counted from H₂ in the gas were on average 0.33 eV too low (21%), and its energies to free an H atom 0.48 eV too high (18%). Some of the measured barriers count from H₂ dissolved in the oxide, which could move that first error by 0.1 eV (6%) either way. Those are all in Si, SiGe, SiC or SiO₂, and no other material's, passivant's or step's energy was checked. On Al₂O₃ on 4H-SiC(0001): The disorder of so small a cell leaves a built-in field of about 0.9 V/nm in the film, in HSE06, which shifts its levels with depth."], "members": [{"member": "a dangling bond on C, backed by three Si, at H169, 0.9 Å into the 4H-SiC from interface 2, the C face, (000-1), of 4H-SiC under Al₂O₃", "note": "In HSE06 and r²SCAN an atom over 5 Å away moves by over 0.4 Å between the ends, so the energies may include a change in the stack itself. The two paths differ in whether O154–Al274 and Al197–O278 change, so some of the functionals' spread may come from that.", "HSE06": 3.14, "HISS": 3.39, "r²SCAN": 3.06, "RPBE": 2.94}, {"member": "a dangling bond on C, backed by three Si, at H172, 1.0 Å into the 4H-SiC from interface 2, the C face, (000-1), of 4H-SiC under Al₂O₃", "note": "In HSE06 C14 doesn't end bare, but bonded to Al261 too. In HSE06 H286 ends on C4 alone, and not midway in a bond. In r²SCAN another route's end, with the products placed otherwise, lies 0.95 eV under this one's, so the barrier from there is that much higher. The two paths differ in whether Al249–H286 changes, so some of the functionals' spread may come from that.", "HSE06": 3.06, "HISS": 3.3, "r²SCAN": 3.01, "RPBE": 2.9}, {"member": "a dangling bond on Si, backed by three C, at H158, 0.8 Å into the 4H-SiC from interface 1, the Si face, (0001), of 4H-SiC under Al₂O₃", "note": "In HSE06 and r²SCAN H286 ends on C127 alone, and not midway in a bond. The two paths differ in whether C127–Si143 changes, so some of the functionals' spread may come from that.", "HSE06": 4.21, "HISS": 4.44, "r²SCAN": 4.22, "RPBE": 4.05}], "agreement": {"margin": 0.05, "all methods": {"on_each_member's_sign": {"agree": 3, "disagree": 0}, "on_each_pair's_order": {"agree": 2, "disagree": 0, "too_close_to_tell": 1}}, "HISS against HSE06": {"on_each_member's_sign": {"agree": 3, "disagree": 0}, "on_each_pair's_order": {"agree": 3, "disagree": 0}, "mean_difference": 0.24, "mean_absolute_difference_as_percent_of_the_mean_size": 6.9, "mean_absolute_difference_in_changes_between_members_as_percent_of_their_mean_size": 1.7}, "r²SCAN against HSE06": {"on_each_member's_sign": {"agree": 3, "disagree": 0}, "on_each_pair's_order": {"agree": 2, "disagree": 0, "too_close_to_tell": 1}, "mean_difference": -0.04, "mean_absolute_difference_as_percent_of_the_mean_size": 1.3, "mean_absolute_difference_in_changes_between_members_as_percent_of_their_mean_size": 7.8}, "RPBE against HSE06": {"on_each_member's_sign": {"agree": 3, "disagree": 0}, "on_each_pair's_order": {"agree": 2, "disagree": 0, "too_close_to_tell": 1}, "mean_difference": -0.173, "mean_absolute_difference_as_percent_of_the_mean_size": 5.0, "mean_absolute_difference_in_changes_between_members_as_percent_of_their_mean_size": 3.5}}}, {"quantity": "the reverse barrier, in eV", "methods_and_checks": ["Plane-wave PAW DFT, with waves that fade out about a cutoff of 510 eV and end at 561, the one k-point (¼, ¼, ¼) and 0.01 eV of Gaussian smearing. A learned potential proposed each route, and r²SCAN and HSE06 each relaxed its ends and its elastic band, unless a member's note says otherwise. The other hybrids are single points on HSE06's path, and the other functionals on r²SCAN's. Each member has its own lowest route, so the partner atoms can differ, as well as what the series changes. A route has a start and an end. Each is this route's own local minimum, with the reactants or the products side by side, and their lowest form can lie well under it. Against 10 measured activation energies of H₂'s reaction with dangling bonds and of the H's loss, with zero-point terms, HSE06 was 0.35 eV off on average (16% of their size). That missed our marks, but beat predicting no change between like cases. The others' mean misses were: HISS 0.36 eV (17%), r²SCAN 0.39 eV (18%). At the Si and Ge of a channel, its barriers counted from H₂ in the gas were on average 0.33 eV too low (21%), and its energies to free an H atom 0.48 eV too high (18%). Some of the measured barriers count from H₂ dissolved in the oxide, which could move that first error by 0.1 eV (6%) either way. Those are all in Si, SiGe, SiC or SiO₂, and no other material's, passivant's or step's energy was checked. On Al₂O₃ on 4H-SiC(0001): The disorder of so small a cell leaves a built-in field of about 0.9 V/nm in the film, in HSE06, which shifts its levels with depth."], "members": [{"member": "a dangling bond on C, backed by three Si, at H169, 0.9 Å into the 4H-SiC from interface 2, the C face, (000-1), of 4H-SiC under Al₂O₃", "note": "In HSE06 and r²SCAN an atom over 5 Å away moves by over 0.4 Å between the ends, so the energies may include a change in the stack itself. The two paths differ in whether O154–Al274 and Al197–O278 change, so some of the functionals' spread may come from that.", "HSE06": 0.79, "HISS": 0.92, "r²SCAN": 0.69, "RPBE": 0.64}, {"member": "a dangling bond on C, backed by three Si, at H172, 1.0 Å into the 4H-SiC from interface 2, the C face, (000-1), of 4H-SiC under Al₂O₃", "note": "In HSE06 C14 doesn't end bare, but bonded to Al261 too. In HSE06 H286 ends on C4 alone, and not midway in a bond. In r²SCAN another route's end, with the products placed otherwise, lies 0.95 eV under this one's, so the barrier from there is that much higher. The two paths differ in whether Al249–H286 changes, so some of the functionals' spread may come from that.", "HSE06": 1.42, "HISS": 1.6, "r²SCAN": 1.37, "RPBE": 1.25}, {"member": "a dangling bond on Si, backed by three C, at H158, 0.8 Å into the 4H-SiC from interface 1, the Si face, (0001), of 4H-SiC under Al₂O₃", "note": "In HSE06 and r²SCAN H286 ends on C127 alone, and not midway in a bond. The two paths differ in whether C127–Si143 changes, so some of the functionals' spread may come from that.", "HSE06": 0.42, "HISS": 0.4, "r²SCAN": 0.38, "RPBE": 0.42}], "agreement": {"margin": 0.05, "all methods": {"on_each_member's_sign": {"agree": 3, "disagree": 0}, "on_each_pair's_order": {"agree": 3, "disagree": 0}}, "HISS against HSE06": {"on_each_member's_sign": {"agree": 3, "disagree": 0}, "on_each_pair's_order": {"agree": 3, "disagree": 0}, "mean_difference": 0.0967, "mean_absolute_difference_as_percent_of_the_mean_size": 12.5, "mean_absolute_difference_in_changes_between_members_as_percent_of_their_mean_size": 20.0}, "r²SCAN against HSE06": {"on_each_member's_sign": {"agree": 3, "disagree": 0}, "on_each_pair's_order": {"agree": 3, "disagree": 0}, "mean_difference": -0.0633, "mean_absolute_difference_as_percent_of_the_mean_size": 7.2, "mean_absolute_difference_in_changes_between_members_as_percent_of_their_mean_size": 6.0}, "RPBE against HSE06": {"on_each_member's_sign": {"agree": 3, "disagree": 0}, "on_each_pair's_order": {"agree": 3, "disagree": 0}, "mean_difference": -0.107, "mean_absolute_difference_as_percent_of_the_mean_size": 12.2, "mean_absolute_difference_in_changes_between_members_as_percent_of_their_mean_size": 17.0}}}, {"quantity": "the reaction energy, in eV", "methods_and_checks": ["Plane-wave PAW DFT, with waves that fade out about a cutoff of 510 eV and end at 561, the one k-point (¼, ¼, ¼) and 0.01 eV of Gaussian smearing. A learned potential proposed each route, and r²SCAN and HSE06 each relaxed its ends and its elastic band, unless a member's note says otherwise. The other hybrids are single points on HSE06's path, and the other functionals on r²SCAN's. Each member has its own lowest route, so the partner atoms can differ, as well as what the series changes. A route has a start and an end. Each is this route's own local minimum, with the reactants or the products side by side, and their lowest form can lie well under it. Against 10 measured activation energies of H₂'s reaction with dangling bonds and of the H's loss, with zero-point terms, HSE06 was 0.35 eV off on average (16% of their size). That missed our marks, but beat predicting no change between like cases. The others' mean misses were: HISS 0.36 eV (17%), r²SCAN 0.39 eV (18%). At the Si and Ge of a channel, its barriers counted from H₂ in the gas were on average 0.33 eV too low (21%), and its energies to free an H atom 0.48 eV too high (18%). Some of the measured barriers count from H₂ dissolved in the oxide, which could move that first error by 0.1 eV (6%) either way. Those are all in Si, SiGe, SiC or SiO₂, and no other material's, passivant's or step's energy was checked. On Al₂O₃ on 4H-SiC(0001): The disorder of so small a cell leaves a built-in field of about 0.9 V/nm in the film, in HSE06, which shifts its levels with depth."], "members": [{"member": "a dangling bond on C, backed by three Si, at H169, 0.9 Å into the 4H-SiC from interface 2, the C face, (000-1), of 4H-SiC under Al₂O₃", "note": "In HSE06 and r²SCAN an atom over 5 Å away moves by over 0.4 Å between the ends, so the energies may include a change in the stack itself. The two paths differ in whether O154–Al274 and Al197–O278 change, so some of the functionals' spread may come from that.", "HSE06": 2.35, "HISS": 2.47, "r²SCAN": 2.37, "RPBE": 2.3}, {"member": "a dangling bond on C, backed by three Si, at H172, 1.0 Å into the 4H-SiC from interface 2, the C face, (000-1), of 4H-SiC under Al₂O₃", "note": "In HSE06 C14 doesn't end bare, but bonded to Al261 too. In HSE06 H286 ends on C4 alone, and not midway in a bond. In r²SCAN another route's end, with the products placed otherwise, lies 0.95 eV under this one's, so the barrier from there is that much higher. The two paths differ in whether Al249–H286 changes, so some of the functionals' spread may come from that.", "HSE06": 1.63, "HISS": 1.69, "r²SCAN": 1.65, "RPBE": 1.65}, {"member": "a dangling bond on Si, backed by three C, at H158, 0.8 Å into the 4H-SiC from interface 1, the Si face, (0001), of 4H-SiC under Al₂O₃", "note": "In HSE06 and r²SCAN H286 ends on C127 alone, and not midway in a bond. The two paths differ in whether C127–Si143 changes, so some of the functionals' spread may come from that.", "HSE06": 3.79, "HISS": 4.03, "r²SCAN": 3.84, "RPBE": 3.63}], "agreement": {"margin": 0.05, "all methods": {"on_each_member's_sign": {"agree": 3, "disagree": 0}, "on_each_pair's_order": {"agree": 3, "disagree": 0}}, "HISS against HSE06": {"on_each_member's_sign": {"agree": 3, "disagree": 0}, "on_each_pair's_order": {"agree": 3, "disagree": 0}, "mean_difference": 0.14, "mean_absolute_difference_as_percent_of_the_mean_size": 5.4, "mean_absolute_difference_in_changes_between_members_as_percent_of_their_mean_size": 8.3}, "r²SCAN against HSE06": {"on_each_member's_sign": {"agree": 3, "disagree": 0}, "on_each_pair's_order": {"agree": 3, "disagree": 0}, "mean_difference": 0.03, "mean_absolute_difference_as_percent_of_the_mean_size": 1.2, "mean_absolute_difference_in_changes_between_members_as_percent_of_their_mean_size": 1.4}, "RPBE against HSE06": {"on_each_member's_sign": {"agree": 3, "disagree": 0}, "on_each_pair's_order": {"agree": 3, "disagree": 0}, "mean_difference": -0.0633, "mean_absolute_difference_as_percent_of_the_mean_size": 3.0, "mean_absolute_difference_in_changes_between_members_as_percent_of_their_mean_size": 8.3}}}, {"quantity": "the top's height over the separated reactants, with the site neutral, any molecule in the gas and any carrier at the band edge of 4H-SiC, in eV", "methods_and_checks": ["Plane-wave PAW DFT, with waves that fade out about a cutoff of 510 eV and end at 561, the one k-point (¼, ¼, ¼) and 0.01 eV of Gaussian smearing. A learned potential proposed each route, and r²SCAN and HSE06 each relaxed its ends and its elastic band, unless a member's note says otherwise. The other hybrids are single points on HSE06's path, and the other functionals on r²SCAN's. Each member has its own lowest route, so the partner atoms can differ, as well as what the series changes. A route has a start and an end. Each is this route's own local minimum, with the reactants or the products side by side, and their lowest form can lie well under it. Against 10 measured activation energies of H₂'s reaction with dangling bonds and of the H's loss, with zero-point terms, HSE06 was 0.35 eV off on average (16% of their size). That missed our marks, but beat predicting no change between like cases. The others' mean misses were: HISS 0.36 eV (17%), r²SCAN 0.39 eV (18%). At the Si and Ge of a channel, its barriers counted from H₂ in the gas were on average 0.33 eV too low (21%), and its energies to free an H atom 0.48 eV too high (18%). Some of the measured barriers count from H₂ dissolved in the oxide, which could move that first error by 0.1 eV (6%) either way. Those are all in Si, SiGe, SiC or SiO₂, and no other material's, passivant's or step's energy was checked. On Al₂O₃ on 4H-SiC(0001): The disorder of so small a cell leaves a built-in field of about 0.9 V/nm in the film, in HSE06, which shifts its levels with depth."], "members": [{"member": "a dangling bond on C, backed by three Si, at H169, 0.9 Å into the 4H-SiC from interface 2, the C face, (000-1), of 4H-SiC under Al₂O₃", "note": "In HSE06 and r²SCAN an atom over 5 Å away moves by over 0.4 Å between the ends, so the energies may include a change in the stack itself. The two paths differ in whether O154–Al274 and Al197–O278 change, so some of the functionals' spread may come from that.", "HSE06": 3.14, "HISS": 3.38, "r²SCAN": 3.06, "RPBE": 2.94}, {"member": "a dangling bond on C, backed by three Si, at H172, 1.0 Å into the 4H-SiC from interface 2, the C face, (000-1), of 4H-SiC under Al₂O₃", "note": "In HSE06 C14 doesn't end bare, but bonded to Al261 too. In HSE06 H286 ends on C4 alone, and not midway in a bond. In r²SCAN another route's end, with the products placed otherwise, lies 0.95 eV under this one's, so the barrier from there is that much higher. The two paths differ in whether Al249–H286 changes, so some of the functionals' spread may come from that.", "HSE06": 3.06, "HISS": 3.29, "r²SCAN": 3.01, "RPBE": 2.9}, {"member": "a dangling bond on Si, backed by three C, at H158, 0.8 Å into the 4H-SiC from interface 1, the Si face, (0001), of 4H-SiC under Al₂O₃", "note": "In HSE06 and r²SCAN H286 ends on C127 alone, and not midway in a bond. The two paths differ in whether C127–Si143 changes, so some of the functionals' spread may come from that.", "HSE06": 4.21, "HISS": 4.43, "r²SCAN": 4.22, "RPBE": 4.05}], "agreement": {"margin": 0.05, "all methods": {"on_each_member's_sign": {"agree": 3, "disagree": 0}, "on_each_pair's_order": {"agree": 2, "disagree": 0, "too_close_to_tell": 1}}, "HISS against HSE06": {"on_each_member's_sign": {"agree": 3, "disagree": 0}, "on_each_pair's_order": {"agree": 3, "disagree": 0}, "mean_difference": 0.23, "mean_absolute_difference_as_percent_of_the_mean_size": 6.6, "mean_absolute_difference_in_changes_between_members_as_percent_of_their_mean_size": 1.7}, "r²SCAN against HSE06": {"on_each_member's_sign": {"agree": 3, "disagree": 0}, "on_each_pair's_order": {"agree": 2, "disagree": 0, "too_close_to_tell": 1}, "mean_difference": -0.04, "mean_absolute_difference_as_percent_of_the_mean_size": 1.3, "mean_absolute_difference_in_changes_between_members_as_percent_of_their_mean_size": 7.8}, "RPBE against HSE06": {"on_each_member's_sign": {"agree": 3, "disagree": 0}, "on_each_pair's_order": {"agree": 2, "disagree": 0, "too_close_to_tell": 1}, "mean_difference": -0.173, "mean_absolute_difference_as_percent_of_the_mean_size": 5.0, "mean_absolute_difference_in_changes_between_members_as_percent_of_their_mean_size": 3.5}}}]}